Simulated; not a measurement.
{"formula": "Mn2OF3", "space_group": "Pnma", "property": "electric field gradients and quadrupole couplings", "method": {"name": "r²SCAN+U (U = 1.7 eV on Mn)", "program": "dft", "known_error": "In our tests on 74 crystals, none a known magnet or with a U, 83 quadrupole couplings lay typically 10% from the measured ones, but small ones can be far off, and in four salts with nearly degenerate d orbitals Fe's Mössbauer splittings were mostly 1.6 to 3 times too large."}, "notes": ["The gradients are for atoms at rest. Vzz is the tensor's principal value of largest size. A coupling is the size of eQVzz/h, for the isotope's tabulated quadrupole moment Q (Stone, IAEA, INDC(NDS)-0833, 2021). A site's number counts its element's sites in the structure's order.", "The gradients are those of the magnetic state, whose order, uneven filling of the orbitals or slight distortion can give a site a gradient or an asymmetry that the structure's symmetry forbids. Where it makes a site's atoms differ, the largest is given. An NQR line leaves out the hyperfine field of that order, which would split it.", "The remaining notes are on the crystal's structure and ground state.", "In our tests on five chlorides and bromides, the gap in r²SCAN with a U was up to 1.5 eV too narrow. We have tested no fluoride, whose gap may be several eV too narrow.", "r²SCAN+U can choose the wrong magnetic order, or give one to a crystal that really has none."], "caution": "Some of these results are doubtful; see the notes after them.", "structure": {"cell": {"a": 10.299, "b": 6.07, "c": 5.033}, "sites": [["Mn", "4a", 0, 0, 0], ["Mn", "4c", 0.2347, 0.25, 0.4774], ["O", "4c", 0.4265, 0.25, 0.3424], ["F", "4c", 0.0874, 0.25, 0.7519], ["F", "8d", 0.1623, 0.0104, 0.2145]], "relaxed_in": "r²SCAN+U (U = 1.7 eV on Mn)", "starting_structure": "a calculated one from the Materials Project"}, "values": {"sites": {"Mn1": {"Vzz_1e21_V_per_m2": -3.42, "asymmetry": 0.11, "Vzz_axis": "at 17° to its shortest bond (to O)", "isotope": "55Mn", "quadrupole_coupling_size_MHz": 27.3, "highest_NQR_line_MHz": 8.16}, "Mn2": {"Vzz_1e21_V_per_m2": -4.42, "asymmetry": 0.4, "Vzz_axis": "towards a neighbouring O", "isotope": "55Mn", "quadrupole_coupling_size_MHz": 35.3, "highest_NQR_line_MHz": 10.3}, "O": {"Vzz_1e21_V_per_m2": -6.92, "asymmetry": 0.39, "isotope": "17O", "quadrupole_coupling_size_MHz": 4.28, "highest_NQR_line_MHz": 1.25}, "F1": {"Vzz_1e21_V_per_m2": -6.69, "asymmetry": 0.6}, "F2": {"Vzz_1e21_V_per_m2": -6.51, "asymmetry": 0.94}}}, "ground_state": {"method": "r²SCAN+U", "program": "dft", "energy_above_hull_meV_per_atom": 57, "magnetic_order": "antiferromagnetic"}, "notes_on_the_results": {"notes": ["By Löwdin's projections, Mn1's d orbitals hold 4.98 electrons, and dxy + dx²−y² − (dxz + dyz)/2 − dz² is +0.25, with z along the axis of Vzz; Mn2's d orbitals hold 5.18 electrons, and dxy + dx²−y² − (dxz + dyz)/2 − dz² is −0.02, with z along the axis of Vzz. These counts move charge from anions to cations, so they compare only between sites with like neighbours, and to about 0.03 electron. A positive imbalance makes Vzz more positive, but uneven p orbitals, which aren't counted, often outweigh it.", "Where the asymmetry is near 1, Vzz's sign and axis say little.", "The remaining notes are on the crystal's structure and ground state.", "Another structure of this formula, one from the Materials Project in space group Imma, lies 26 meV per atom below the crystal.", "The electrons with a U may settle in several states, and this is the lowest that a search found in this cell."]}, "run_times": {"this_property": ["r²SCAN+U single point with electric field gradients (24 atoms, 120 k-points, spin-polarised): 24 s on 16 vCPUs (AMD EPYC).", "r²SCAN+U single point (24 atoms, 120 k-points, spin-polarised): 43 s on 16 vCPUs (AMD EPYC).", "Together these used 18 vCPU-minutes."]}}